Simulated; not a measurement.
{"formula": "LiRh2Zn3", "space_group": "Cmmm", "property": "relaxed structure and formation energy", "method": {"name": "r²SCAN", "program": "dft", "known_error": "On alloys and other crystals with few anions or none in our tests, it missed measured formation enthalpies by 0.05 eV per atom and volumes by 1.5% on average. Its competing phases and elements may have used any of our builds. Put on one zero, their energies agreed within 0.13 meV per atom in nine of ten, but about one magnetic run in fifty ended in another state."}, "notes": ["A learned potential took the relaxation's first steps, and DFT finished it. No distortion of lower symmetry was looked for, except any that an order of spins or orbitals brings, so the crystal may be unstable against one.", "The hull is built from a list of measured and predicted phases of these elements, in the same method. Most of those were relaxed by a learned potential and then loosely by DFT, which in a few left the potential's cell as it was.", "In our tests the cohesive energies of 22 transition metals missed by 0.4 eV per atom on average, and a compound carries its elements' errors in proportion.", "The states at the Fermi level are averaged over about 0.1 eV.", "A label such as Zn1 counts that element's sites, in the structure's order.", "The formation energy is relative to bcc Li, fcc Rh and hcp Zn.", "Our list of phases has no other structure of this formula, so none was compared."], "structure": {"cell": {"a": 4.172, "b": 12.722, "c": 3.027}, "sites": [["Li", "2a", 0, 0, 0], ["Rh", "4i", 0, 0.3425, 0], ["Zn", "2c", 0.5, 0, 0.5], ["Zn", "4j", 0, 0.1751, 0.5]], "relaxed_in": "r²SCAN", "before_relaxation": {"source": "a calculated one from the Alexandria database", "space_group": "Cmmm", "cell": {"a": 4.215, "b": 12.909, "c": 3.063}, "sites": [["Li", "2a", 0, 0, 0], ["Rh", "4i", 0, 0.3424, 0], ["Zn", "2c", 0.5, 0, 0.5], ["Zn", "4j", 0, 0.1744, 0.5]]}}, "values": {"formation_energy_eV_per_atom": -0.455, "energy_above_hull_meV_per_atom": 13, "cohesive_energy_eV_per_atom": 3.27, "band_gap_eV": 0.0, "states_at_fermi_level_per_eV_per_atom": 0.25, "unenhanced_sommerfeld_coefficient_mJ_per_K2_per_mol_of_atoms": 0.59, "density_g_per_cm3": 8.45, "volume_Å3_per_atom": 13.39, "magnetic_order": "none", "dimensions_of_bonding": 3, "is_polar": false, "nearest_neighbours_Å": {"Rh–Zn": 2.51, "Li–Zn": 2.58}, "neighbours": {"Li": "8 Zn (4 at 2.58 and 4 at 2.69 Å), 4 Rh at 2.89 Å and 2 Li at 3.03 Å", "Rh": "8 Zn (2 at 2.51, 4 at 2.59 and 2 at 2.61 Å), 2 Li at 2.89 Å and 2 Rh at 3.03 Å", "Zn1": "4 Rh at 2.51 Å, 4 Li at 2.58 Å and 6 Zn (2 at 3.03 and 4 at 3.05 Å)", "Zn2": "6 Rh (4 at 2.59 and 2 at 2.61 Å), 2 Li at 2.69 Å and 6 Zn (2 at 2.83, 2 at 3.03 and 2 at 3.05 Å)"}, "lowest_mixture_of_other_formulas": [{"formula": "LiRh3Zn4", "space_group": "Fmmm", "share_of_atoms": 0.667, "formation_energy_eV_per_atom": -0.49, "structure_is_from": "our own calculations"}, {"formula": "LiRhZn2", "space_group": "Fm-3m", "share_of_atoms": 0.333, "formation_energy_eV_per_atom": -0.425, "structure_is_from": "the Materials Project"}], "energy_above_that_mixture_meV_per_atom": 13}, "notes_on_the_results": {"notes": ["The relaxed crystal is itself among the listed phases, one from Alexandria.", "No lower state came from starting with parallel spins."]}, "run_times": {"relaxation_and_ground_state": ["The learned potential PET-MAD, first guess at the structure, which DFT may not use (6 atoms): 13 s on 4 vCPUs (Intel Xeon).", "r²SCAN single point, 5 runs (6 atoms): from 6 s (120 k-points, spin-polarised) to 10 s (1,080 k-points) on 4 vCPUs, summing to 36 s.", "r²SCAN relaxation, 2 runs (6 atoms): 11 s (432 k-points, 5 steps) and 14 s (1,080 k-points, 6 steps) on 4 vCPUs.", "r²SCAN single point with band energies (6 atoms, 560 k-points, bands at 432 k-points): 14 s on 4 vCPUs (Intel Xeon 6975P-C).", "Together these used 5.9 vCPU-minutes."]}}